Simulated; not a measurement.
{"formula": "Sr2FeH6", "space_group": "Fm-3m", "property": "dielectric response", "method": {"name": "r²SCAN perturbation theory, at 0 K", "program": "dft", "known_error": "In our tests against measurements, in r²SCAN, electronic permittivities under 5, in transition metals' compounds, were typically 10% off (4 crystals), and static ones under 20 were 4% off (85, mostly measured at room temperature)."}, "notes": ["The indices and the reflectance, at normal incidence, hold well below the gap and above the vibrations, and the polarisability is by Clausius and Mossotti's relation.", "Tensors have x along a and y in the plane of a and b, and a Born tensor is that of the atom at its site's listed position, with a row for each direction of the field.", "The listed frequencies are harmonic, at Γ and transverse, with each degenerate set given once. Stability away from Γ wasn't calculated.", "The remaining notes are on the crystal's structure and ground state.", "The gap in r²SCAN is typically 20 to 30% too narrow, by our tests."], "values": {"static_permittivity": 9.65, "electronic_permittivity": 4.0, "ionic_permittivity": 5.65, "refractive_index": 2.0, "principal_refractive_indices": [2.0, 2.0, 2.0], "birefringence": 0.0, "reflectance_below_the_gap": 0.111, "electronic_polarisability_Å3_per_formula_unit": 12.1, "static_permittivity_tensor": [[9.65, 0, 0], [0, 9.65, 0], [0, 0, 9.65]], "electronic_permittivity_tensor": [[4.0, 0, 0], [0, 4.0, 0], [0, 0, 4.0]], "born_charges_e": [{"site": "Sr", "mean": 2.24}, {"site": "Fe", "mean": -1.73}, {"site": "H", "mean": -0.46, "tensor": [[-0.89, 0, 0], [0, -0.24, 0], [0, 0, -0.24]]}], "infrared_active_frequencies_cm-1": [187, 909, 1509], "permittivity_that_each_adds": [5.25, 0.1, 0.3], "other_optical_frequencies_cm-1": [142, 575, 869, 958, 1611, 1649], "highest_polar_longitudinal_frequency_cm-1": 1567}, "structure": {"cell": {"a": 7.403}, "sites": [["Sr", "8c", 0.25, 0.25, 0.25], ["Fe", "4a", 0, 0, 0], ["H", "24e", 0.218, 0, 0]], "relaxed_in": "r²SCAN", "starting_structure": "a calculated one from the Materials Project"}, "ground_state": {"method": "r²SCAN", "program": "dft", "energy_above_hull_meV_per_atom": 0, "magnetic_order": "none"}, "notes_on_the_results": {"notes": ["Of the 5.65 that the ions add to the mean permittivity, 5.25 comes from the vibration at 187 cm⁻¹ (kinetic energy 70% Fe and 26% Sr). The polar vibrations' mean frequency, weighted by what each adds and taken over inverse squares, is 194 cm⁻¹.", "The lowest optical vibration's kinetic energy is 100% Sr, and the highest one's 100% H.", "The structure's symmetry forbids piezoelectricity."]}, "run_times": {"this_property": ["r²SCAN DFPT Γ-point phonons, permittivity and Born charges with their ground state (9 atoms, 5×5×5 k-mesh, further k-points of its own for the field's response): 16 s on 4 vCPUs (AMD EPYC)."]}}